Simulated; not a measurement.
{"formula": "MoP2O8", "space_group": "P2_12_12", "property": "Raman spectrum", "method": {"name": "harmonic modes at Γ, from force constants by displacements in r²SCAN+rVV10, and Born charges and Raman tensors by perturbation theory in r²SCAN, with Placzek's formula for a powder's areas at 532 nm and 300 K, off resonance", "program": "The DFT code, with our own scripts for the modes, their symmetries and their areas", "known_error": "In our tests on 40 insulators, half of 110 measured Raman lines were met within 1.4%, and nine in ten within 7%; the line of largest area was the one that is measured strongest in 8 of 10 crystals (whose spectra we took from memory), and no efficiency was set against a measured one."}, "notes": ["Strongest means of largest area. Widths aren't calculated, and a narrow line may stand taller.", "Only a few kinds of bond are examined in naming a mode's motion, so it may also stretch others.", "Stability away from Γ wasn't calculated.", "The remaining notes are on the crystal's structure and ground state.", "In a wide-gap oxide of Ti, V, Nb, Ta, Mo or W, the gap in r²SCAN+rVV10 is typically 0 to 15% below the measured edge of absorption, by our tests."], "structure": {"cell": {"a": 4.89, "b": 7.315, "c": 7.616}, "sites": [["Mo", "2a", 0, 0, 0.2112], ["P", "4c", 0.2434, 0.8875, 0.6406], ["O", "2a", 0, 0, 0.7256], ["O", "2b", 0, 0.5, 0.2941], ["O", "4c", 0.2144, 0.8886, 0.0766], ["O", "4c", 0.2214, 0.8792, 0.4466], ["O", "4c", 0.2515, 0.2079, 0.2644]], "relaxed_in": "r²SCAN+rVV10", "starting_structure": "a calculated one from the Alexandria database"}, "values": {"lines_allowed_by_symmetry": 63, "strongest_line_cm-1": 1028, "strongest_line_percent_of_area": 34, "strongest_line_efficiency_1e-9_per_cm_per_sr": 200, "total_efficiency_1e-9_per_cm_per_sr": 600, "lines": [{"frequency_cm-1": 47, "symmetry": "B2", "area_percent_of_strongest": null, "kinetic_energy_and_motion": "O 71%, Mo 17%"}, {"frequency_cm-1": 58, "symmetry": "B3", "area_percent_of_strongest": "<1", "kinetic_energy_and_motion": "O 76%"}, {"frequency_cm-1": 95, "symmetry": "B3", "area_percent_of_strongest": "<1", "kinetic_energy_and_motion": "Mo 43%, O 40%, P 16%"}, {"frequency_cm-1": 97, "symmetry": "B2", "area_percent_of_strongest": "<1", "kinetic_energy_and_motion": "Mo 47%, O 39%"}, {"frequency_cm-1": 117, "symmetry": "A", "area_percent_of_strongest": 3, "kinetic_energy_and_motion": "O 54%, Mo 27%, P 19%"}, {"frequency_cm-1": 119, "symmetry": "B3", "area_percent_of_strongest": "<1", "kinetic_energy_and_motion": "O 90%"}, {"frequency_cm-1": 124, "symmetry": "B2", "area_percent_of_strongest": 1, "kinetic_energy_and_motion": "O 90%"}, {"frequency_cm-1": 143, "symmetry": "B1", "area_percent_of_strongest": "<1", "kinetic_energy_and_motion": "O 86%"}, {"frequency_cm-1": 150, "symmetry": "B3", "area_percent_of_strongest": "<1", "kinetic_energy_and_motion": "O 75%, P 17%"}, {"frequency_cm-1": 184, "symmetry": "A", "area_percent_of_strongest": 6, "kinetic_energy_and_motion": "O 70%, Mo 21%"}, {"frequency_cm-1": 192, "symmetry": "A", "area_percent_of_strongest": 21, "kinetic_energy_and_motion": "O 91%"}, {"frequency_cm-1": 193, "symmetry": "B1", "area_percent_of_strongest": 1, "kinetic_energy_and_motion": "O 97%"}, {"frequency_cm-1": 196, "symmetry": "B3", "area_percent_of_strongest": 1, "kinetic_energy_and_motion": "O 71%, Mo 24%"}, {"frequency_cm-1": 200, "symmetry": "B2", "area_percent_of_strongest": "<1", "kinetic_energy_and_motion": "O 62%, Mo 23%, P 16%"}, {"frequency_cm-1": 203, "symmetry": "A", "area_percent_of_strongest": 24, "kinetic_energy_and_motion": "O 69%, Mo 19%"}, {"frequency_cm-1": 216, "symmetry": "B2", "area_percent_of_strongest": "<1", "kinetic_energy_and_motion": "O 86%"}, {"frequency_cm-1": 230, "symmetry": "B1", "area_percent_of_strongest": "<1", "kinetic_energy_and_motion": "O 66%, Mo 20%"}, {"frequency_cm-1": 237, "symmetry": "B3", "area_percent_of_strongest": 4, "kinetic_energy_and_motion": "O 81%"}, {"frequency_cm-1": 250, "symmetry": "B2", "area_percent_of_strongest": 5, "kinetic_energy_and_motion": "O 76%, Mo 17%"}, {"frequency_cm-1": 255, "symmetry": "B1", "area_percent_of_strongest": 3, "kinetic_energy_and_motion": "O 82%"}, {"frequency_cm-1": 259, "symmetry": "B2", "area_percent_of_strongest": 6, "kinetic_energy_and_motion": "O 72%, Mo 17%"}, {"frequency_cm-1": 267, "symmetry": "B3", "area_percent_of_strongest": 9, "kinetic_energy_and_motion": "O 65%, Mo 30%"}, {"frequency_cm-1": 287, "symmetry": "A", "area_percent_of_strongest": 3, "kinetic_energy_and_motion": "O 90%"}, {"frequency_cm-1": 310, "symmetry": "B2", "area_percent_of_strongest": 1, "kinetic_energy_and_motion": "O 89%"}, {"frequency_cm-1": 349, "symmetry": "B3", "area_percent_of_strongest": "<1", "kinetic_energy_and_motion": "O 82%, P 18%"}, {"frequency_cm-1": 365, "symmetry": "A", "area_percent_of_strongest": 5, "kinetic_energy_and_motion": "O 94%"}, {"frequency_cm-1": 371, "symmetry": "B3", "area_percent_of_strongest": 1, "kinetic_energy_and_motion": "O 77%, P 17%"}, {"frequency_cm-1": 374, "symmetry": "B2", "area_percent_of_strongest": 1, "kinetic_energy_and_motion": "O 79%"}, {"frequency_cm-1": 377, "symmetry": "B1", "area_percent_of_strongest": "<1", "kinetic_energy_and_motion": "O 88%"}, {"frequency_cm-1": 395, "symmetry": "B1", "area_percent_of_strongest": "<1", "kinetic_energy_and_motion": "O 86%"}, {"frequency_cm-1": 399, "symmetry": "A", "area_percent_of_strongest": 19, "kinetic_energy_and_motion": "O 87%"}, {"frequency_cm-1": 422, "symmetry": "A", "area_percent_of_strongest": 9, "kinetic_energy_and_motion": "O 92%"}, {"frequency_cm-1": 441, "symmetry": "B1", "area_percent_of_strongest": "<1", "kinetic_energy_and_motion": "O 93%"}, {"frequency_cm-1": 445, "symmetry": "B3", "area_percent_of_strongest": "<1", "kinetic_energy_and_motion": "O 71%, P 29%"}, {"frequency_cm-1": 450, "symmetry": "B2", "area_percent_of_strongest": "<1", "kinetic_energy_and_motion": "O 69%, P 29%"}, {"frequency_cm-1": 481, "symmetry": "B2", "area_percent_of_strongest": "<1", "kinetic_energy_and_motion": "O 63%, P 36%"}, {"frequency_cm-1": 501, "symmetry": "B3", "area_percent_of_strongest": "<1", "kinetic_energy_and_motion": "O 69%, P 28%"}, {"frequency_cm-1": 504, "symmetry": "A", "area_percent_of_strongest": "<1", "kinetic_energy_and_motion": "O 94%"}, {"frequency_cm-1": 525, "symmetry": "B1", "area_percent_of_strongest": "<1", "kinetic_energy_and_motion": "O 97%"}, {"frequency_cm-1": 560, "symmetry": "B2", "area_percent_of_strongest": "<1", "kinetic_energy_and_motion": "O 64%, P 27%"}, {"frequency_cm-1": 582, "symmetry": "A", "area_percent_of_strongest": 3, "kinetic_energy_and_motion": "O 61%, P 38%"}, {"frequency_cm-1": 585, "symmetry": "B3", "area_percent_of_strongest": "<1", "kinetic_energy_and_motion": "O 63%, P 29%"}, {"frequency_cm-1": 598, "symmetry": "B1", "area_percent_of_strongest": "<1", "kinetic_energy_and_motion": "O 58%, P 40%"}, {"frequency_cm-1": 698, "symmetry": "B1", "area_percent_of_strongest": "<1", "kinetic_energy_and_motion": "O 61%, P 39%"}, {"frequency_cm-1": 717, "symmetry": "A", "area_percent_of_strongest": 3, "kinetic_energy_and_motion": "O 57%, P 43%"}, {"frequency_cm-1": 796, "symmetry": "A", "area_percent_of_strongest": "<1", "kinetic_energy_and_motion": "P 79%, O 21%; stretches P–O"}, {"frequency_cm-1": 802, "symmetry": "B1", "area_percent_of_strongest": 2, "kinetic_energy_and_motion": "P 80%, O 20%; stretches P–O"}, {"frequency_cm-1": 941, "symmetry": "B3", "area_percent_of_strongest": "<1", "kinetic_energy_and_motion": "O 84%, P 16%; stretches P–O"}, {"frequency_cm-1": 942, "symmetry": "B2", "area_percent_of_strongest": "<1", "kinetic_energy_and_motion": "O 84%, P 16%; stretches P–O"}, {"frequency_cm-1": 982, "symmetry": "B2", "area_percent_of_strongest": 17, "kinetic_energy_and_motion": "O 82%, Mo 17%"}, {"frequency_cm-1": 991, "symmetry": "B3", "area_percent_of_strongest": 7, "kinetic_energy_and_motion": "O 82%, Mo 16%"}, {"frequency_cm-1": 1017, "symmetry": "B1", "area_percent_of_strongest": "<1", "kinetic_energy_and_motion": "O 88%"}, {"frequency_cm-1": 1028, "symmetry": "A", "area_percent_of_strongest": 100, "kinetic_energy_and_motion": "O 88%"}, {"frequency_cm-1": 1058, "symmetry": "B2", "area_percent_of_strongest": 1, "kinetic_energy_and_motion": "O 74%, P 25%; stretches P–O"}, {"frequency_cm-1": 1060, "symmetry": "B3", "area_percent_of_strongest": 7, "kinetic_energy_and_motion": "O 75%, P 24%; stretches P–O"}, {"frequency_cm-1": 1122, "symmetry": "B2", "area_percent_of_strongest": "<1", "kinetic_energy_and_motion": "O 96%; stretches P–O"}, {"frequency_cm-1": 1127, "symmetry": "B3", "area_percent_of_strongest": "<1", "kinetic_energy_and_motion": "O 91%; stretches P–O"}, {"frequency_cm-1": 1184, "symmetry": "B1", "area_percent_of_strongest": 1, "kinetic_energy_and_motion": "O 73%, P 27%; stretches P–O"}, {"frequency_cm-1": 1186, "symmetry": "A", "area_percent_of_strongest": 6, "kinetic_energy_and_motion": "O 74%, P 26%; stretches P–O"}, {"frequency_cm-1": 1205, "symmetry": "B2", "area_percent_of_strongest": "<1", "kinetic_energy_and_motion": "O 59%, P 41%; stretches P–O"}, {"frequency_cm-1": 1214, "symmetry": "B3", "area_percent_of_strongest": "<1", "kinetic_energy_and_motion": "O 61%, P 39%; stretches P–O"}, {"frequency_cm-1": 1218, "symmetry": "A", "area_percent_of_strongest": 11, "kinetic_energy_and_motion": "O 57%, P 42%; stretches P–O"}, {"frequency_cm-1": 1296, "symmetry": "B1", "area_percent_of_strongest": "<1", "kinetic_energy_and_motion": "O 59%, P 41%; stretches P–O"}], "optical_modes_by_where_symmetry_allows_them": {"Raman": "15A", "Raman and infrared": "14B1 + 17B2 + 17B3"}, "mean_electronic_permittivity": 2.97}, "ground_state": {"method": "r²SCAN+rVV10", "program": "dft", "energy_above_hull_meV_per_atom": 0, "magnetic_order": "none"}, "notes_on_the_results": {"notes": ["Its lines under 50 cm⁻¹ aren't counted among the strongest, in the shares or in the efficiencies. They lie close to the laser's own line, and their areas go nearly as the inverse square of an unsure frequency. As calculated, and in percent of the strongest line above 50 cm⁻¹, the area is 1 at 47 cm⁻¹.", "In the vibration at 1028 cm⁻¹, with the largest move of an atom taken as 0.1 Å, the first-order changes of length include 0.00 to +0.02 Å for P–O (1.48 to 1.59 Å long, and changing most at 1.48) and −0.01 to +0.11 Å for Mo–O (1.68 to 2.00 Å long, and changing most at 1.68).", "For the three strongest lines above 50 cm⁻¹, the sites with at least 15% of the kinetic energy are: O3 (85%) in the A line at 1028 cm⁻¹; O3 (30%), O4 (22%) and Mo (19%) in the A line at 203 cm⁻¹; O3 (46%) and O4 (27%) in the A line at 192 cm⁻¹. An element's sites are numbered in the structure's order.", "Polar modes are given at their transverse frequencies, with only the Raman area that is scattered within about 15 cm⁻¹ of those. Their longitudinal and oblique waves scatter at other frequencies, up to 1363 cm⁻¹, and are left out of the lines, the total and the shares."]}, "run_times": {"this_property": ["r²SCAN+rVV10 finite-difference Γ-point phonons with their ground state (22 atoms, 54 k-points): 1.8 min on 16 vCPUs (AMD EPYC).", "r²SCAN DFPT permittivity and Born charges with their ground state (22 atoms, 54 k-points, further k-points of its own for the field's response): 11 s on 16 vCPUs (AMD EPYC).", "r²SCAN DFPT Raman tensors and χ⁽²⁾ with their ground state (22 atoms, 24 k-points, 60-point k-mesh for the density and further k-points of its own for the field's response): 4.2 min on 16 vCPUs (Intel Xeon).", "Together these used 97 vCPU-minutes."]}}